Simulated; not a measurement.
{"formula": "YNiSn2", "space_group": "Pnma", "property": "relaxed structure and formation energy", "method": {"name": "r²SCAN", "program": "dft", "known_error": "On alloys and other crystals with few anions or none in our tests, it missed measured formation enthalpies by 0.05 eV per atom and volumes by 1.5% on average. Its competing phases and elements may have used any of our builds. Put on one zero, their energies agreed within 0.13 meV per atom in nine of ten, but about one magnetic run in fifty ended in another state."}, "notes": ["A learned potential took the relaxation's first steps, and DFT finished it. No distortion of lower symmetry was looked for, except any that an order of spins or orbitals brings, so the crystal may be unstable against one.", "The values with spin–orbit coupling rest on a further run, with no atom moved. All the others leave it out.", "The hull is built from a list of measured and predicted phases of these elements, in the same method. Most of those were relaxed by a learned potential and then loosely by DFT, which in a few left the potential's cell as it was.", "In our tests the cohesive energies of 22 transition metals missed by 0.4 eV per atom on average, and a compound carries its elements' errors in proportion.", "The states at the Fermi level are averaged over about 0.1 eV.", "A label such as Y1 counts that element's sites, in the structure's order.", "The formation energy is relative to hcp Y (ferromagnetic in r²SCAN, unlike the real metal; the moments lower that metal by about 40 meV per Y atom), ferromagnetic fcc Ni and grey Sn.", "r²SCAN puts grey tin, the reference for Sn, about 0.1 eV per atom too far below white tin, the metal (against the real difference in Mehl et al., arXiv:2010.07168). So a metal's formation energy can be about 0.1 eV too high for each Sn atom, as our fit to measured intermetallics also finds, with a wide scatter. That changes its energy above the hull only where elemental Sn is a competing phase."], "caution": "Some of these results are doubtful; see the notes after them.", "structure": {"cell": {"a": 16.035, "b": 4.415, "c": 14.668}, "sites": [["Y", "4c", 0.124, 0.25, 0.231], ["Y", "4c", 0.1511, 0.25, 0.9738], ["Y", "4c", 0.3555, 0.25, 0.1083], ["Ni", "4c", 0.1975, 0.25, 0.7502], ["Ni", "4c", 0.2005, 0.25, 0.4577], ["Ni", "4c", 0.4488, 0.25, 0.6041], ["Sn", "4c", 0.0358, 0.25, 0.7451], ["Sn", "4c", 0.0445, 0.25, 0.4525], ["Sn", "4c", 0.2859, 0.25, 0.6075], ["Sn", "4c", 0.3131, 0.25, 0.3265], ["Sn", "4c", 0.3264, 0.25, 0.8738], ["Sn", "4c", 0.4792, 0.25, 0.4223]], "relaxed_in": "r²SCAN", "before_relaxation": {"source": "a calculated one from the Materials Project", "space_group": "Pnma", "cell": {"a": 16.117, "b": 4.447, "c": 14.723}, "sites": [["Y", "4c", 0.126, 0.25, 0.2286], ["Y", "4c", 0.1508, 0.25, 0.9741], ["Y", "4c", 0.355, 0.25, 0.1064], ["Ni", "4c", 0.1964, 0.25, 0.7488], ["Ni", "4c", 0.2013, 0.25, 0.4549], ["Ni", "4c", 0.4486, 0.25, 0.6051], ["Sn", "4c", 0.0336, 0.25, 0.7392], ["Sn", "4c", 0.0446, 0.25, 0.4503], ["Sn", "4c", 0.2861, 0.25, 0.6059], ["Sn", "4c", 0.3159, 0.25, 0.3249], ["Sn", "4c", 0.3262, 0.25, 0.872], ["Sn", "4c", 0.4803, 0.25, 0.4219]]}}, "values": {"formation_energy_eV_per_atom": -0.6, "energy_above_hull_meV_per_atom": 0, "cohesive_energy_eV_per_atom": 4.42, "band_gap_eV": 0.0, "states_at_fermi_level_per_eV_per_atom": 0.33, "unenhanced_sommerfeld_coefficient_mJ_per_K2_per_mol_of_atoms": 0.78, "density_g_per_cm3": 7.39, "volume_Å3_per_atom": 21.63, "magnetic_order": "none", "formation_energy_with_spin_orbit_eV_per_atom": -0.6, "band_gap_with_spin_orbit_eV": 0.0, "states_at_fermi_level_with_spin_orbit_per_eV_per_atom": 0.33, "dimensions_of_bonding": 3, "is_polar": false, "nearest_neighbours_Å": {"Ni–Sn": 2.48, "Y–Ni": 3.11, "Y–Sn": 3.12}, "neighbours": {"Y1": "2 Ni at 3.11 Å and 9 Sn at 3.15 to 3.49 Å", "Y2": "8 Sn at 3.12 to 3.17 Å and 6 Ni at 3.25 to 3.44 Å", "Y3": "4 Ni (2 at 3.15 and 2 at 3.25 Å) and 9 Sn at 3.16 to 3.56 Å", "Ni1": "5 Sn at 2.48 to 2.75 Å and 3 Y (2 at 3.15 and 1 at 3.36 Å)", "Ni2": "5 Sn at 2.50 to 2.64 Å and 4 Y at 3.25 Å", "Ni3": "5 Sn (2 at 2.52, 2 at 2.61 and 1 at 2.71 Å) and 5 Y (2 at 3.11, 2 at 3.33 and 1 at 3.44 Å)", "Sn1": "2 Ni at 2.59 and 2.61 Å (121° apart), 4 Y (2 at 3.40 and 2 at 3.46 Å) and 4 Sn (2 at 3.42 and 2 at 3.49 Å) [1 more Y at 3.83 Å]", "Sn2": "1 Ni at 2.50 Å, 4 Sn (2 at 2.97 and 2 at 3.24 Å) and 4 Y (1 at 3.16, 1 at 3.49 and 2 at 3.56 Å)", "Sn3": "3 Ni (1 at 2.53, 1 at 2.59 and 1 at 2.61 Å) and 6 Y (2 at 3.12, 2 at 3.16 and 2 at 3.20 Å)", "Sn4": "3 Ni (2 at 2.48 and 1 at 2.64 Å), 3 Sn (1 at 3.01 and 2 at 3.22 Å) and 4 Y (2 at 3.14, 1 at 3.27 and 1 at 3.34 Å)", "Sn5": "3 Ni (2 at 2.56 and 1 at 2.75 Å), 4 Y (2 at 3.15, 1 at 3.17 and 1 at 3.47 Å) and 4 Sn (2 at 3.22 and 2 at 3.24 Å)", "Sn6": "3 Ni (2 at 2.52 and 1 at 2.71 Å), 3 Sn (1 at 3.01 and 2 at 3.24 Å) and 4 Y (2 at 3.13, 1 at 3.15 and 1 at 3.23 Å)"}, "shortest_distances_of_other_pairs_Å": {"Y–Y": 3.8}, "lowest_mixture_of_other_formulas": [{"formula": "Y2NiSn4", "space_group": "Pnma", "share_of_atoms": 0.618, "formation_energy_eV_per_atom": -0.607, "structure_is_by_analogy": true}, {"formula": "YNiSn", "space_group": "Pnma", "share_of_atoms": 0.221, "formation_energy_eV_per_atom": -0.708, "structure_is_from": "the Materials Project"}, {"formula": "Ni6Sn5", "space_group": "C2/c", "share_of_atoms": 0.162, "formation_energy_eV_per_atom": -0.226, "structure_is_from": "our own calculations"}], "energy_above_that_mixture_meV_per_atom": -33}, "notes_on_the_results": {"notes": ["Learned potentials relaxed some other structures of this formula and put them higher, and DFT didn't calculate them, so one may still be lower. The nearest is in space group Cmcm, and is estimated to lie about 55 meV per atom higher.", "The relaxed crystal is itself among the listed phases, one from the Materials Project, and the Materials Project or the COD lists a sample in its space group.", "No lower state came from starting with parallel or opposed spins."]}, "run_times": {"relaxation_and_ground_state": ["The learned potential PET-OMat, first guess at the structure, which DFT may not use (48 atoms): 15 s on 4 vCPUs (AMD EPYC).", "r²SCAN single point, 14 runs: from 15 s (48 atoms, 32 k-points, light settings) to 2.2 min (96 atoms, 16 k-points, spin-polarised, light settings) on 16 vCPUs (AMD EPYC), summing to 13 min.", "r²SCAN relaxation (48 atoms, 40 k-points, 6 steps): 66 s on 16 vCPUs (AMD EPYC).", "r²SCAN single point with band energies (48 atoms, 60 k-points, bands at 78 k-points): 2.1 min on 16 vCPUs (AMD EPYC).", "r²SCAN single point with density of states (48 atoms, 24 k-points, 192-point k-mesh for the density of states): 67 s on 16 vCPUs (AMD EPYC).", "r²SCAN+SOC single point with density of states (48 atoms, 24 k-points, 192-point k-mesh for the density of states): 3.1 min on 16 vCPUs (AMD EPYC).", "Together these used 5.4 vCPU-hours."]}}